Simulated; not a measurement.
{"formula": "BeO", "space_group": "P6_3mc", "property": "the optical frequencies, with the atoms that move in each", "method": {"name": "lattice dynamics at Γ, starting from the crystal as relaxed in r²SCAN+D4", "program": "our DFT code", "run_in": "r²SCAN+D4", "as_run": ["Our DFT code calculated the vibrations at Γ from displacements in r²SCAN+D4, for the relaxed crystal."], "in_general": "The harmonic frequencies at the zone centre of the primitive cell are calculated in the ground state's own method and magnetic order, for a metal or an insulator. They leave out the longitudinal shift, anharmonicity and the rest of the zone, so they can't show that a crystal is stable. Against 15 or more crystals' measurements, r²SCAN's and HSE06's highest frequency was typically 2 or 3% off, more if soft. Our DFT code gives the force constants, or VASP the forces on displaced atoms, from which our own scripts take them. The scripts impose the crystal's symmetry and the acoustic sum rule, and find the modes."}, "notes": ["Our DFT code calculated the vibrations at Γ from displacements in r²SCAN+D4, for the relaxed crystal."], "values": {"lowest_optical_vibration_at_Γ_in_cm⁻¹": 342, "highest_vibration_at_Γ_without_the_longitudinal_shift_in_cm⁻¹": 905}, "structure": {"cell": {"a": 2.683, "c": 4.358}, "sites": [["Be", "2b", "1/3", "2/3", 0], ["O", "2b", "1/3", "2/3", 0.3776]], "relaxed_in": "r²SCAN+D4", "starting_structure": "a measured one from the Crystallography Open Database"}, "notes_on_the_results": {"notes": ["Optical vibrations at Γ in cm⁻¹, each with the element that has the largest share of its kinetic energy: 342 (×2, 67% O), 704 (64% Be), 704 (×2, 67% Be), 730 (94% O), 744 (×2, 64% Be), 905 (94% Be). In a polar crystal these are the transverse frequencies.", "Each element's frequency in cm⁻¹, if one of its atoms moved in every primitive cell, all in step, with the other atoms held, as a root mean square over sites and directions: Be 655 and O 518. That leaves out the forces between an atom and its own copies, the nearest 2.7 Å away, so an atom that moved alone could be far faster. The root mean square of all the frequencies at Γ, with the three acoustic ones as zero, is 590 cm⁻¹."]}, "run_times": {"this_calculation": ["Our DFT code, r²SCAN+D4 finite-difference Γ-point phonons with their ground state (4 atoms, 486 k-points): 10 s on 4 vCPUs (Intel Xeon)."]}}